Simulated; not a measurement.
{"material": "Al0.67Sc0.33N with Zn on 8.33% of the cation sites and Si on 8.33% of the cation sites, stress-free", "series": ["Wurtzites with 4 Zn on cation sites and 4 Si on cation sites, in a cell of 48 formula units, stress-free: the host changes", "Al0.67Sc0.33N with 4 X on cation sites and 4 Si on cation sites, in a cell of 48 formula units, stress-free: the element X changes", "Al0.67Sc0.33N with 4 Zn on cation sites and 4 X on cation sites, in a cell of 48 formula units, stress-free: the element X changes", "Al0.67Sc0.33N with n Zn on cation sites and n Si on cation sites, in a cell of 48 formula units, stress-free: the number n changes"], "method": "Plane-wave PAW DFT in our DFT code, with static nuclei, in a neutral periodic cell of 48 formula units, Al24Sc16Si4Zn4N48. Structures were searched with the learned potential PET-MAD, which also proposed the steps, and relaxed on r²SCAN+rVV10's forces at the k-point (¼, ¼, ¼). Values in r²SCAN, PBEsol and LDA are each relaxed again in that functional, on its own lattice, and HSE06's are single points on the r²SCAN+rVV10 structures. Energies, gaps and charges are taken on four k-points that include Γ, after a search for lower electronic states, which also tries spin in the main method, and in the others if the gap is narrow. A gap is between the last filled and the first empty level there, a defect's included. The smooth cutoff is centred at 570 eV, or 510 eV in HSE06. The cell's size and c/a are free, and it keeps its hexagonal or cubic shape. The cations are in one fixed quasi-random arrangement. Coordinations are Hoppe's effective ones, with their weighted bond lengths. The layered structure is the wurtzite's own cell, relaxed with each column's mean buckling held at zero, so it needn't be a minimum. Rock salt and zinc blende have a quasi-random arrangement of their own. Two cells' levels are lined up by the mean electrostatic potential at their N atoms. There is no vibrational, surface or interface energy.", "known_errors": ["The checks against measurements give mean differences, for r²SCAN+rVV10 unless another method is named. Our marks were set beforehand. A value's is in brackets, and changes between compositions or stresses have to be within 50% of their size, with 80% going the right way.", "The lattice constant a, against AlScN and GaScN films: 0.8% off on 13 values (mark 1%); the changes are 31% off; 9 of 9 go the right way. This met our marks.", "The ratio c/a, against AlScN, AlBN, GaScN and ZnMgO films: 0.9% off on 20 values (mark 1.5%); the changes are 33% off; 12 of 12 go the right way. This met our marks.", "The HSE06 gap, against AlScN, AlBN, AlYN and ZnMgO films: 12% off on 13 values (mark 10%); the changes are 39% off; 7 of 8 go the right way. This missed our marks.", "The dopant's share past which rock salt is lower than wurtzite, against where it first appears in films: 33% off on 4 values (mark 25%). This missed our marks. It's 49% against 35 to 40% in AlScN, 37% against 58% in ZnMgO, and 19% against 30% in AlCrN.", "Other dopants weren't checked, nor the effects of vacancies or strain.", "VASP's r²SCAN+rVV10 differs by 1% on 7 energies (of 339 meV per formula unit on average).", "In undoped crystals, on 33 energies (of 350 meV per formula unit on average), the differences from the RPA are 3% for r²SCAN+rVV10, 5% for r²SCAN, 9% for PBEsol, 6% for LDA and 4% for HSE06.", "A doped cell's stress-free phases are searched twice, the second time harder. So a lower form may remain.", "Another quasi-random arrangement of the dopants changed 36 energies between phases by 5% on average, and 27 meV per formula unit at most."], "energy_over_the_wurtzite_phase_meV_per_formula_unit": {"layered hexagonal (held flat)": {"r²SCAN+rVV10": 114.6, "r²SCAN": 125.1, "PBEsol": 79.0, "LDA": 70.8, "HSE06": 113.3, "methods_agree_on_the_sign": "yes"}, "rock salt": {"r²SCAN+rVV10": 182.3, "r²SCAN": 228.2, "PBEsol": 108.3, "LDA": 87.2, "HSE06": 195.1, "methods_agree_on_the_sign": "yes"}, "zinc blende": {"r²SCAN+rVV10": 73.5, "r²SCAN": 72.2, "PBEsol": 69.3, "LDA": 72.5, "HSE06": 78.0, "methods_agree_on_the_sign": "yes"}}, "lowest_of_these": {"r²SCAN+rVV10": "wurtzite", "r²SCAN": "wurtzite", "PBEsol": "wurtzite", "LDA": "wurtzite", "HSE06": "wurtzite"}, "changes": {"from": "AlN with Sc on 33.3% of the cation sites, stress-free", "the layered hexagonal (held flat) phase's energy over the wurtzite phase's, in meV per formula unit": {"r²SCAN+rVV10": 39.0, "r²SCAN": 38.8, "PBEsol": 38.3, "LDA": 39.8, "HSE06": 39.2, "methods_agree_on_the_sign": "yes"}, "the rock salt phase's energy over the wurtzite phase's, in meV per formula unit": {"r²SCAN+rVV10": 80.4, "r²SCAN": 80.8, "PBEsol": 81.9, "LDA": 83.9, "HSE06": 86.1, "methods_agree_on_the_sign": "yes"}, "the zinc blende phase's energy over the wurtzite phase's, in meV per formula unit": {"r²SCAN+rVV10": -30.1, "r²SCAN": -29.9, "PBEsol": -29.6, "LDA": -30.7, "HSE06": -28.9, "methods_agree_on_the_sign": "yes"}, "the wurtzite phase's gap, in eV": {"r²SCAN+rVV10": -0.93, "r²SCAN": -0.96, "PBEsol": -0.79, "LDA": -0.78, "HSE06": -0.86, "methods_agree_on_the_sign": "yes"}, "the wurtzite phase's last filled and first empty levels, in eV": {"HSE06": [0.78, -0.08]}}, "phases": {"wurtzite": {"search": "PET-MAD relaxed 51 starts, of which 51 kept this phase, and r²SCAN+rVV10 refined 2.", "r²SCAN+rVV10": {"a_A": 3.255, "c_A": 5.019, "c_over_a": 1.542, "mean_u": 0.3929, "least_and_most_buckling_of_a_column_A": [0.35, 0.66], "volume_per_cation_site_A3": 23.03, "by_element": {"Al": {"coordination": 3.9, "bond_A": 1.901, "bader_charge_e": 2.49}, "Sc": {"coordination": 3.9, "bond_A": 2.071, "bader_charge_e": 1.88}, "Si": {"coordination": 3.9, "bond_A": 1.784, "bader_charge_e": 3.13}, "Zn": {"coordination": 3.9, "bond_A": 2.04, "bader_charge_e": 1.09}, "N": {"coordination": 3.6, "bond_A": 1.931, "bader_charge_e": -2.22}}}, "r²SCAN": {"a_A": 3.258, "c_A": 5.037}, "PBEsol": {"a_A": 3.259, "c_A": 5.003}, "LDA": {"a_A": 3.236, "c_A": 4.948}, "gap_eV": {"r²SCAN+rVV10": 2.77, "r²SCAN": 2.79, "PBEsol": 2.4, "LDA": 2.36, "HSE06": 3.72}}, "layered hexagonal (held flat)": {"r²SCAN+rVV10": {"a_A": 3.428, "c_A": 4.302, "c_over_a": 1.255, "mean_u": 0.5, "least_and_most_buckling_of_a_column_A": [0.0, 0.0], "volume_per_cation_site_A3": 21.89, "by_element": {"Al": {"coordination": 4.4, "bond_A": 1.964, "bader_charge_e": 2.51}, "Sc": {"coordination": 4.8, "bond_A": 2.11, "bader_charge_e": 1.88}, "Si": {"coordination": 4.3, "bond_A": 1.851, "bader_charge_e": 3.1}, "Zn": {"coordination": 4.5, "bond_A": 2.084, "bader_charge_e": 1.12}, "N": {"coordination": 4.3, "bond_A": 1.997, "bader_charge_e": -2.23}}}, "r²SCAN": {"a_A": 3.433, "c_A": 4.31}, "PBEsol": {"a_A": 3.433, "c_A": 4.287}, "LDA": {"a_A": 3.405, "c_A": 4.247}, "gap_eV": {"r²SCAN+rVV10": 1.68, "r²SCAN": 1.71, "PBEsol": 1.29, "LDA": 1.18, "HSE06": 2.63}, "last_filled_and_first_empty_levels'_shifts_from_the_wurtzite_phase_eV": {"HSE06": [0.75, -0.34]}}, "rock salt": {"search": "PET-MAD relaxed 51 starts, of which 51 kept this phase, and r²SCAN+rVV10 refined 2.", "r²SCAN+rVV10": {"a_A": 4.224, "volume_per_cation_site_A3": 18.84, "by_element": {"Al": {"coordination": 5.7, "bond_A": 2.057, "bader_charge_e": 2.52}, "Sc": {"coordination": 5.8, "bond_A": 2.167, "bader_charge_e": 1.89}, "Zn": {"coordination": 5.6, "bond_A": 2.168, "bader_charge_e": 1.14}, "Si": {"coordination": 5.5, "bond_A": 1.96, "bader_charge_e": 3.06}, "N": {"coordination": 5.5, "bond_A": 2.082, "bader_charge_e": -2.24}}}, "r²SCAN": {"a_A": 4.231}, "PBEsol": {"a_A": 4.22}, "LDA": {"a_A": 4.184}, "gap_eV": {"r²SCAN+rVV10": 1.08, "r²SCAN": 1.12, "PBEsol": 0.7, "LDA": 0.6, "HSE06": 2.0}, "last_filled_and_first_empty_levels'_shifts_from_the_wurtzite_phase_eV": {"HSE06": [1.14, -0.58]}}, "zinc blende": {"search": "PET-MAD relaxed 51 starts, of which 51 kept this phase, and r²SCAN+rVV10 refined 2.", "r²SCAN+rVV10": {"a_A": 4.528, "volume_per_cation_site_A3": 23.21, "by_element": {"Al": {"coordination": 4.0, "bond_A": 1.905, "bader_charge_e": 2.48}, "Sc": {"coordination": 3.9, "bond_A": 2.068, "bader_charge_e": 1.86}, "Zn": {"coordination": 3.9, "bond_A": 2.043, "bader_charge_e": 1.05}, "Si": {"coordination": 3.9, "bond_A": 1.777, "bader_charge_e": 3.12}, "N": {"coordination": 3.6, "bond_A": 1.932, "bader_charge_e": -2.21}}}, "r²SCAN": {"a_A": 4.535}, "PBEsol": {"a_A": 4.529}, "LDA": {"a_A": 4.49}, "gap_eV": {"r²SCAN+rVV10": 2.38, "r²SCAN": 2.42, "PBEsol": 1.99, "LDA": 1.97, "HSE06": 3.13}, "last_filled_and_first_empty_levels'_shifts_from_the_wurtzite_phase_eV": {"HSE06": [0.09, -0.5]}}}, "r²SCAN+rVV10_structure_of_the_wurtzite_phase": {"cell_A": [[9.766, 0.0, 0.0], [0.0, 11.276, 0.0], [0.0, 0.0, 10.038]], "fractional_positions": {"Al": "0.0012 0.0085 0.0020; 0.1656 0.2417 0.9990; 0.9989 0.1622 0.2498; 0.9963 0.0072 0.5034; 0.9914 0.1694 0.7533; 0.1607 0.9279 0.2579; 0.9899 0.4897 0.5100; 0.9948 0.6698 0.7395; 0.1605 0.9209 0.7512; 0.3303 0.1705 0.2601; 0.5037 0.4109 0.2621; 0.5094 0.2530 0.5001; 0.3363 0.4959 0.0038; 0.5007 0.7457 0.9958; 0.5113 0.9182 0.2576; 0.5157 0.7457 0.5038; 0.5092 0.9108 0.7472; 0.8343 0.2442 0.9995; 0.6684 0.1617 0.2592; 0.8299 0.2517 0.5033; 0.6706 0.1649 0.7505; 0.8380 0.9226 0.2561; 0.6781 0.5033 0.5021; 0.8369 0.9222 0.7489", "Sc": "0.1573 0.4094 0.2432; 0.9953 0.4960 0.9832; 0.1593 0.7540 0.0064; 0.1562 0.7553 0.4867; 0.3344 0.9966 0.0063; 0.5012 0.2545 0.0047; 0.3408 0.9982 0.4849; 0.3321 0.1621 0.7366; 0.5040 0.4199 0.7398; 0.3424 0.6717 0.2463; 0.3249 0.4934 0.4897; 0.3288 0.6694 0.7445; 0.6697 0.9986 0.9909; 0.8285 0.4115 0.2490; 0.8352 0.7546 0.9868; 0.6747 0.6696 0.2473", "Si": "0.1529 0.2541 0.5048; 0.1595 0.4094 0.7560; 0.8331 0.4120 0.7557; 0.6774 0.6696 0.7555", "Zn": "0.9944 0.6698 0.2613; 0.6737 0.9987 0.5045; 0.6605 0.4980 0.0004; 0.8319 0.7551 0.4993", "N": "0.0012 0.0052 0.1920; 0.1648 0.2329 0.1877; 0.0045 0.1752 0.4482; 0.1413 0.3992 0.4511; 0.9994 0.0101 0.6925; 0.1448 0.2625 0.6853; 0.0005 0.1712 0.9403; 0.1776 0.4025 0.9319; 0.9947 0.5025 0.1830; 0.1680 0.7662 0.2163; 0.9955 0.6455 0.4685; 0.1530 0.9349 0.4428; 0.9972 0.4829 0.7110; 0.1520 0.7596 0.7009; 0.0025 0.6635 0.9244; 0.1556 0.9278 0.9396; 0.3386 0.0055 0.2247; 0.4986 0.2463 0.2176; 0.3164 0.1929 0.4598; 0.5149 0.4161 0.4598; 0.3368 0.9817 0.6968; 0.5138 0.2436 0.6892; 0.3259 0.1686 0.9407; 0.4877 0.4217 0.9368; 0.3416 0.4869 0.2003; 0.5069 0.7661 0.1810; 0.3464 0.6703 0.4619; 0.5113 0.9007 0.4428; 0.3002 0.4864 0.6965; 0.5281 0.7414 0.6943; 0.3373 0.6581 0.9581; 0.4973 0.9009 0.9328; 0.6686 0.0031 0.2018; 0.8342 0.2340 0.1890; 0.6702 0.1760 0.4459; 0.8318 0.4120 0.4577; 0.6701 0.0010 0.7129; 0.8316 0.2602 0.6952; 0.6756 0.1740 0.9366; 0.8240 0.4003 0.9266; 0.6528 0.4917 0.1987; 0.8402 0.7678 0.1898; 0.6651 0.6585 0.4498; 0.8473 0.9253 0.4423; 0.6999 0.5123 0.6972; 0.8255 0.7509 0.7158; 0.6554 0.6651 0.9276; 0.8515 0.9296 0.9346"}}, "run_times": ["one phase's search with PET-MAD, and its r²SCAN+rVV10 relaxations in our DFT code, 6 runs (96 atoms): 132 to 382 s each on 8 vCPUs (AMD EPYC 9755, Intel Xeon).", "one route's r²SCAN+rVV10 relaxations and elastic bands in our DFT code, with starts and steps from PET-MAD (96 atoms): 682 s on 8 vCPUs (AMD EPYC 9755).", "r²SCAN+rVV10 single points in our DFT code, with a search for lower electronic states and Bader charges (96 atoms): 893 s on 8 vCPUs (AMD EPYC 9755).", "the phases, bands and saddle relaxed again in r²SCAN, in our DFT code, with steps from PET-MAD (96 atoms): 689 s on 8 vCPUs (AMD EPYC 9755).", "r²SCAN single points in our DFT code, with a search for lower electronic states (96 atoms): 422 s on 8 vCPUs (AMD EPYC 9755).", "the phases, bands and saddle relaxed again in PBEsol, in our DFT code, with steps from PET-MAD (96 atoms): 509 s on 8 vCPUs (AMD EPYC 9755).", "PBEsol single points in our DFT code, with a search for lower electronic states (96 atoms): 166 s on 8 vCPUs (AMD EPYC 9755).", "the phases, bands and saddle relaxed again in LDA, in our DFT code, with steps from PET-MAD (96 atoms): 510 s on 8 vCPUs (AMD EPYC 9755).", "LDA single points in our DFT code, with a search for lower electronic states (96 atoms): 179 s on 8 vCPUs (AMD EPYC 9755).", "HSE06 single points in our DFT code, with a search for lower electronic states (96 atoms): 55 s on one H100."]}